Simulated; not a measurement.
{"step": "AlHI* → AlI* + H*", "face": "Cu(111)", "about": "Part of a network of reactions for the thermal atomic layer deposition of Cu on itself. The slab was cut from the crystal at rev-vdW-DF2's lattice (a = 3.608 Å), and is 6.2 Å thick, with its lowest 50% of atoms held. In rev-vdW-DF2's tests of this slab with Cl, CO and an adatom, a finer k-mesh than the energies' moved an energy of adsorption by up to 0.02 eV (1.4%), a wider cell (where the site was the same) by 0.03 eV (2.2%), and more held layers by 0.04 eV (3.0%), where the percentages are of those energies' mean size.", "method": "Plane-wave PAW DFT in our DFT code. rev-vdW-DF2 made the structures and vibrations, from starts that learned potentials proposed, and r²SCAN+rVV10, optB88-vdW and RPBE are single points on those structures. optB88-vdW is close kin to rev-vdW-DF2, so their agreement shows little, and RPBE has no dispersion, so it binds large fragments too weakly. A star marks what is adsorbed. Each fragment is alone in its cell on a clean face, where a film that grows is crowded and rough. Energies are electronic, with no zero-point energy unless they say so. The slab is Cu64, with its lowest 32 atoms held, in a cell of 0.90 nm² by 22.5 Å, with a dipole correction. Its k-mesh is 2×2 shifted for structures and 4×4 shifted for energies, which are extrapolated from a Gaussian smearing of 0.2 eV. Each energy had a search for lower electronic states. rev-vdW-DF2's also tested for a magnet, and the other methods have spin only where it found one. Wavenumbers are with the slab held still, so by the reduced mass the stretch of a bond to one of its atoms is too low, by up to about half where that atom is much the lighter. Reactants and products are each at their lowest found, and apart, from runs that aren't among those timed here. Atoms count as bonded within 1.22 times the sum of their covalent radii plus 0.1 Å, and hollows of different stacking aren't told apart.", "search": "The learned potential PET-MAD began 18 scans and 40 guesses with the bonds half made, and refined the lowest, which it also tried at 24 other places. Another learned potential climbed from 32 copies of the lowest tops. DFT tried 2 of the lowest paths, and a lower one may exist. Moves between sites and conformers are taken to be faster than the step. One calculator jumped between all these structures, which is the likely cause of any warning on its trajectory's energy.", "known_errors": ["Against 15 barriers of small molecules on Ru, Rh, Ir and NiAl, derived from measurements (three are those of functionals that match molecular beams, one of them RPBE), the mean absolute error was 0.41 eV (46% of the mean size) in rev-vdW-DF2, 0.50 (55%) in r²SCAN+rVV10, 0.35 (39%) in optB88-vdW and 0.16 (18%) in RPBE. On average rev-vdW-DF2 put the 7 from the gas 0.56 eV (77%) too low, the 5 splittings on the surface 0.29 eV (31%) too low and the 3 recombinations 0.28 eV (22%) too high. In rev-vdW-DF2, 29 differences between them of over 0.2 eV (0.87 on average) were 58% off, and 86% had the right sign. So rev-vdW-DF2 missed our pass mark (0.2 eV and 25%, with differences under 50% off and 85% right in sign). RPBE met it. Trends between faces are barely tested. No measured case had a halogen, a precursor or a large ligand, or was on Mo or a silicide.", "In all 26 whole reactions that were checked against tabulated enthalpies (of metal halides, carbonyls and RuO₄), all four methods put the way from the gaseous precursor to the film too far uphill, by a mean 1.6 to 1.9 eV a molecule (47% to 57% of the mean size). Their spread doesn't show this error, and how it's shared among the steps is unknown.", "A random 162 steps were searched again on PET-MAD alone, about three times as hard and from another seed. In rev-vdW-DF2 its top was over 0.1 eV lower (about 14% of a typical barrier) in 24, and that much higher in 11. Only 10 of the lower ones were converged saddles that lead to the products, and those were at most 0.5 eV lower.", "As a test of the program alone, VASP made r²SCAN+rVV10 single points on the same structures for 1099 steps of smaller fragments without spin. Its barriers differed from our DFT code's by a mean 0.004 eV (0.6% of their mean size), and by at most 0.03."], "outcome": "The top is a saddle that was converged on DFT's forces, with a negative curvature along its mode. DFT relaxations from its two sides gave the structures before and after it. Those could stop at 0.05 eV/Å, so either may be a shelf and no true minimum.", "top_above_the_reactants_eV": {"rev-vdW-DF2": 0.27, "r²SCAN+rVV10": 0.3, "optB88-vdW": 0.27, "RPBE": -0.03, "range": "0.33 eV, 152% of their mean size (0.03 eV without RPBE)"}, "rates": {"about": "By transition-state theory, at kT/h over the highest in free energy of the top and the two sides, with no tunnelling, diffusion or count of equivalent paths. Where two fragments meet, a constant is per site, and is to be multiplied by both coverages. The adsorbate's atoms vibrate harmonically on a rigid slab, with imaginary modes and those under 50 cm⁻¹ raised to that, which understates the entropy of what is loosely bound.", "°C": [200, 300, 400], "forward": {"rev-vdW-DF2_zero_point_change_to_the_top_eV": -0.03, "rev-vdW-DF2_prefactor_over_the_top_at_300_°C_per_s": "3.3e+12", "log10_rate_constant_per_s": {"rev-vdW-DF2": [10.0, 10.4, 10.8], "r²SCAN+rVV10": [9.7, 10.2, 10.6], "optB88-vdW": [9.9, 10.4, 10.7], "RPBE": [13.0, 13.0, 13.0], "range": [3.3, 2.8, 2.4], "range_without_RPBE": [0.3, 0.2, 0.2]}}, "backward": {"rev-vdW-DF2_zero_point_change_to_the_top_eV": -0.04, "rev-vdW-DF2_prefactor_over_the_top_at_300_°C_per_s": "9.2e+12", "log10_rate_constant_per_s": {"rev-vdW-DF2": [10.3, 10.8, 11.2], "r²SCAN+rVV10": [10.1, 10.6, 11.0], "optB88-vdW": [10.4, 10.9, 11.2], "RPBE": [9.9, 10.6, 11.0], "range": [0.5, 0.3, 0.2], "range_without_RPBE": [0.3, 0.3, 0.2]}}}, "in_rev-vdW-DF2": {"apart": {"AlHI*": "Al to 3 Cu; I to 3 Cu", "AlI*": "Al to 3 Cu", "H*": "H to 3 Cu"}, "along_the_path": {"before": {"eV_against_the_top_on_the_structures_mesh": -0.04, "parting_Al1–H2_Å": 1.81, "bonded": "Al to 3 Cu; H to 1 Cu"}, "top": {"eV_against_the_top_on_the_structures_mesh": 0.0, "parting_Al1–H2_Å": 1.92, "bonded": "Al to 3 Cu; H to 1 Cu"}, "after": {"eV_against_the_top_on_the_structures_mesh": -0.29, "parting_Al1–H2_Å": 4.13, "bonded": "Al to 3 Cu; H to 3 Cu"}}, "at_the_top": {"bonds_to_the_slab_Å": {"Al1–Cu(s)": [2.39, 2.42, 2.44], "H2–Cu(s)": [1.62]}, "own_bonds_Å": {"Al1–H2": 1.92, "Al1–I3": 2.48}, "bader_charge_e": 0.54, "bader_charges_e": {"Al1": 1.67, "H2": -0.44, "I3": -0.68}, "work_function_eV": {"clean": 5.02, "with_it": 5.12}, "d_band_centre_of_the_bonded_atoms_when_clean_eV": -2.44, "largest_move_of_a_slab_atom_Å": 0.1, "wavenumbers_cm-1": "223i 17 24 96 111 155 428 574 1383", "structure_Å": "Al1 0.00 0.00 1.88; H2 1.24 -1.41 1.46; I3 -0.16 0.08 4.35; Cu(s) -1.35 -0.62 -0.04; Cu(s) 0.00 1.59 0.02; Cu(s) 1.35 -0.67 0.02"}}, "run_times": ["a search for a fragment's poses with the learned potential PET-MAD (67 atoms): 191 s on 16 vCPUs (Intel Xeon).", "a search for a step's saddles with the learned potential PET-MAD (67 atoms): 992 s on 16 vCPUs (AMD EPYC).", "rev-vdW-DF2 search for a saddle and its ends in our DFT code, with the learned potential PET-MAD choosing the steps (67 atoms): 1,256 s on 16 vCPUs (Intel Xeon).", "rev-vdW-DF2 relaxation of a slab in our DFT code (64 atoms): 33 s on 16 vCPUs (AMD EPYC).", "rev-vdW-DF2 single point on a slab in our DFT code, with a search for lower electronic states, 3 runs (64 to 67 atoms): 61 to 534 s each on 16 vCPUs (AMD EPYC, Intel Xeon).", "r²SCAN+rVV10 single point on a slab in our DFT code, with a search for lower electronic states, 2 runs (64 to 67 atoms): 156 to 304 s each on 16 vCPUs (AMD EPYC).", "optB88-vdW single point on a slab in our DFT code, with a search for lower electronic states, 2 runs (64 to 67 atoms): 51 to 94 s each on 16 vCPUs (AMD EPYC).", "RPBE single point on a slab in our DFT code, with a search for lower electronic states, 2 runs (64 to 67 atoms): 42 to 57 s each on 16 vCPUs (AMD EPYC).", "searches for saddles and their ends with a learned potential, and not DFT (67 atoms): 14 s on one shared H100.", "rev-vdW-DF2 force constants of an adsorbate by finite differences in our DFT code (67 atoms): 321 s on 16 vCPUs (Intel Xeon)."]}